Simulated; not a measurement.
{"formula": "ScVO4", "space_group": "P2/c", "property": "Seebeck coefficient against doping and temperature", "of": {"carriers": "electrons"}, "method": {"name": "Boltzmann equation at a constant relaxation time, on HSE06's bands with spin–orbit coupling, as our own script fitted them to its levels and r²SCAN's", "program": "The DFT code and BoltzTraP2 26.3.1", "known_error": "In our only tests with gaps over 1 eV in r²SCAN, on three oxides and TiCoSb, whose gaps reach 2.2 eV, it fell short of all 14 measured coefficients, typically by a third."}, "notes": ["BoltzTraP2 interpolated the bands from 411 k-points that symmetry leaves distinct, and misses further points near the edges by about 1 meV.", "Each mass is that of one parabolic band with as many electrons and the same conductivity or Seebeck coefficient.", "The values without an axis are for grains of all orientations side by side. In so low a symmetry the axes are the conductivity's principal ones, which are found anew at each doping and temperature.", "While one sign of carrier conducts, the coefficient depends on how the relaxation time changes with energy, and not on its length. The second set of values has scattering in proportion to the density of states, which in doped crystals missed measurements by more, nearly always falling short, and sometimes had the wrong sign.", "Doping only moves the Fermi level in the static crystal's bands, which is crude at 10²¹ per cm³. Phonon drag and polarons are left out, and whether the crystal can be so doped or so heated isn't calculated.", "The remaining notes are on the crystal's structure and ground state.", "In our tests on thirteen oxides of pentavalent V, the gap in r²SCAN was from 13% narrower than the measured one to 30% wider, and more often wider."], "caution": "Some of these results are doubtful; see the notes after them.", "structure": {"cell": {"a": 4.75, "b": 5.249, "c": 4.947, "beta": 96.97}, "sites": [["Sc", "2e", 0, 0.2473, 0.25], ["V", "2f", 0.5, 0.6972, 0.25], ["O", "4g", 0.2512, 0.0971, 0.5981], ["O", "4g", 0.2653, 0.4215, -0.0023]], "relaxed_in": "r²SCAN", "starting_structure": "a calculated one from the Open Quantum Materials Database"}, "values": {"net_doping_per_cm3": [1e+18, 1e+19, 1e+20, 1e+21], "seebeck_coefficient_microvolt_per_K": {"300 K": [-702, -504, -309, -137], "600 K": [-790, -592, -394, -202], "900 K": [-828, -630, -432, -235]}, "seebeck_coefficient_with_scattering_by_density_of_states_microvolt_per_K": {"300 K": [-637, -439, -246, -84], "600 K": [-736, -538, -341, -158], "900 K": [-789, -590, -393, -201]}, "seebeck_coefficient_by_axis_microvolt_per_K": {"best conducting": {"300 K": [-698, -500, -304, -132], "600 K": [-788, -590, -392, -201], "900 K": [-828, -630, -432, -236]}, "second": {"300 K": [-710, -512, -317, -144], "600 K": [-789, -590, -392, -197], "900 K": [-815, -617, -418, -218]}, "third": {"300 K": [-700, -502, -307, -135], "600 K": [-798, -600, -402, -214], "900 K": [-850, -651, -453, -259]}}, "conductivity_over_relaxation_time_1e18_per_ohm_m_s": {"300 K": [0.0089, 0.089, 0.88, 7.9], "600 K": [0.0072, 0.072, 0.72, 6.8], "900 K": [0.006, 0.06, 0.6, 5.7]}, "conductivity_over_relaxation_time_by_axis_1e18_per_ohm_m_s": {"best conducting": {"300 K": [0.013, 0.13, 1.3, 12], "600 K": [0.011, 0.11, 1.1, 9.8], "900 K": [0.0088, 0.088, 0.88, 8.4]}, "second": {"300 K": [0.0083, 0.083, 0.82, 7.8], "600 K": [0.0071, 0.071, 0.7, 6.7], "900 K": [0.0057, 0.057, 0.57, 5.4]}, "third": {"300 K": [0.0049, 0.049, 0.48, 4.3], "600 K": [0.004, 0.04, 0.4, 3.8], "900 K": [0.0036, 0.036, 0.36, 3.5]}}, "fermi_level_above_the_conduction_band_bottom_eV": {"300 K": [-0.15, -0.09, -0.02, 0.06], "600 K": [-0.35, -0.24, -0.12, 0.02], "900 K": [-0.58, -0.4, -0.23, -0.04]}, "conductivity_mass_in_electron_masses": {"300 K": [3.2, 3.2, 3.2, 3.6], "600 K": [3.9, 3.9, 3.9, 4.2], "900 K": [4.7, 4.7, 4.7, 4.9]}, "seebeck_mass_in_electron_masses": {"300 K": [5.0, 5.0, 5.1, 5.3], "600 K": [5.0, 5.0, 5.0, 4.9], "900 K": [4.5, 4.5, 4.4, 4.3]}, "highest_power_factor_over_relaxation_time_1e10_W_per_m_K2_s": {"300 K": 15, "600 K": 28, "900 K": 32}, "doping_at_that_power_factor_per_cm3": {"300 K": 1e+21, "600 K": 1e+21, "900 K": 1e+21}, "seebeck_coefficient_at_that_power_factor_microvolt_per_K": {"300 K": -139, "600 K": -202, "900 K": -235}, "gap_of_these_bands_eV": 3.38}, "ground_state": {"method": "r²SCAN", "program": "dft", "energy_above_hull_meV_per_atom": 57, "magnetic_order": "none"}, "notes_on_the_results": {"notes": ["The bands are r²SCAN's, corrected by a fit to HSE06's own levels at 48 k-points. Near the edges the fit misses a point that is left out of it by about 8 meV, on average.", "The bands have a gap of 3.38 eV, against a gap of 2.22 eV in r²SCAN with spin–orbit coupling.", "Within 0.3 eV of their bottom, the conduction bands have minima at a point near k = (0.27, 0.5, 0.25) (2 valleys). Here k is in the reciprocal axes of the conventional cell. Valleys with a barrier of under 15 meV between them count as one.", "The highest power factor is sought among the dopings of 10¹⁷ to 10²¹ per cm³ that give the coefficient the carriers' own sign, and leave the Fermi level within 0.5 eV of the gap. At 600 and 900 K it is still rising at one of those limits.", "The remaining notes are on the crystal's structure and ground state.", "The crystal lies 57 meV per atom above another structure of this formula, a measured one (COD 4501809) in space group I4_1/amd."]}, "run_times": {"this_property": ["r²SCAN+SOC single point with band energies, 8 runs (12 atoms, 90 k-points): from 7 s (bands at 4 k-points) to 46 s (bands at 99 k-points) on 16 vCPUs, summing to 2.0 min.", "Gaussian-process model of a hybrid's correction to the bands, 3 runs: 2 to 3 s each on 4 vCPUs (AMD EPYC), summing to 7 s.", "HSE06+SOC single point with band energies, 2 runs (12 atoms, 36 k-points, light settings): 31 s (bands at 19 k-points) and 48 s (bands at 15 k-points) on 16 vCPUs.", "BoltzTraP2, band interpolation and Boltzmann transport (12 atoms, 12 bands, 411 irreducible k-points): 7 s on 4 vCPUs (AMD EPYC).", "BoltzTraP2, band interpolation and search for valleys (12 atoms, 12 bands, 411 irreducible k-points): 4 s on 4 vCPUs (AMD EPYC).", "Together these used 54 vCPU-minutes."]}}